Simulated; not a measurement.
{"property": "how strain changes a hop's barrier", "host": "zinc-blende InP", "formula": "InP", "defect": "an interstitial Be", "symbol": "Be_i", "method": "Plane-wave PAW DFT, in a supercell of 256 sites with one k-point away from Γ, Gaussian smearing of 0.01 eV and no symmetry, at 0 K and without vibrations, dispersion or spin–orbit coupling. The starts are the lowest form and the highest saddle of the lowest path for long-range travel that a search with elastic bands had found in r²SCAN, without strain and with an older build. r²SCAN relaxed the atoms to 0.005 eV/Å without strain, and to 0.01 at each strain of the series. The saddle, to twice those forces, came from a minimum-mode search that tested its curvature and order once but not its ends, and was mostly followed by relaxations across that mode and our own Newton steps along it. HSE06 and PBEsol each moved the atoms again, without strain. Each method has its own lattice and elastic constants, and its cutoff's middle is 450 eV in r²SCAN, 390 eV in HSE06 and 390 eV in PBEsol. Each relaxed cell was searched for lower electronic states. A strained one starts from the unstrained structure and magnetic order, so another form may come lower under strain. Dipoles come from the stress less the perfect supercell's, averaged over the defect's own symmetry. Charged formation energies have Kumagai and Oba's correction, with r²SCAN's static permittivity and its slope in the strain. Their dipoles take the band edge's own slope, in place of the program's estimated offset. A barrier is a plain difference of energies.", "known_error": "This kind missed its check against measurements. The main methods missed five measured migration volumes, all small, by 93% of their mean size on average. Only one was in a host with a gap, germanium, where r²SCAN has the right sign but over twice the size. No saddle's anisotropy was checked. A migration volume can depend on the supercell's size, mostly in oxides and Ge. In r²SCAN a larger supercell changed 13 of 77 migration volumes by over 10% and 0.5 Å³, with a median of 19% among those. Ten of them were among the 32 in oxides, and two among the five in Ge.", "definitions": "Strain and stress are positive in tension. The conventional cell's a lies along x and its b in the plane of x and y, and tensors are listed as xx, yy, zz, yz, xz and xy. The elastic dipole is minus the formation energy's slope in the strain, with the atoms' chemical potentials fixed. The relaxation volume is that energy's slope in the pressure, where 1 Å³ is 6.24 meV/GPa. It's the crystal's change of volume at a fixed number of sites. An atom's listed neighbours are only its nearest, and may leave out bonds that are over about a tenth longer. A charged defect's values depend on where its electrons go, and have the Fermi level tied to the valence band's top unless they name the conduction band. Where a strain splits either edge, dipoles and slopes take its mean. The barrier is the saddle's energy over the lowest form's, which needn't lie beside it, and leaves out the defect's formation. The migration dipole is the saddle's less the mean over the lowest form's orientations, and a positive migration volume means that pressure raises the barrier. Under biaxial strain the crystal is a film on the named plane with a free face, and under uniaxial stress a bar along the named direction with free sides, both by linear elasticity. Slopes are for the printed orientation under each equivalent plane or direction. The series takes at each sign the one that lowers the energy most, as if the defect could turn, and does so for the form and the saddle separately, so it gives the easiest copy of this hop, which needn't be enough for long-range travel. The barrier's slopes hold only while a strain splits the lowest form's orientations by less than kT.", "notes": ["Another form lay within 0.15 eV of the lowest, and could fall below it under strain.", "This charge needn't be the stable one at a given Fermi level."], "host_crystal": {"space_group": "F-43m", "a_b_c_Å": {"r²SCAN": [5.907, 5.907, 5.907], "HSE06": [5.902, 5.902, 5.902], "PBEsol": [5.878, 5.878, 5.878]}, "volume_per_atom_Å3": {"r²SCAN": 25.76, "HSE06": 25.7, "PBEsol": 25.39}, "bulk_modulus_GPa": {"r²SCAN": 68, "HSE06": 69, "PBEsol": 67}, "elastic_constants_in_r²SCAN_GPa": {"C11": 98, "C12": 53, "C44": 46}, "band_gap_eV": {"r²SCAN": 1.03, "HSE06": 1.36, "PBEsol": 0.57}, "gap_under_pressure_meV_per_GPa": {"r²SCAN": 85.5, "HSE06": 88.5, "PBEsol": 80.2}}, "lowest_form": {"charge": 2, "net_spin_μB": 0, "structure_in_r²SCAN": {"point_group_within_0.04_Å": "3m", "in_words": "One Be lies between the sites, with 3 P at 2.23 Å.", "nearest_atoms_Å": ["Be 0.00 0.00 0.00", "P -1.71 1.01 -1.01", "P 1.01 -1.71 -1.01", "P 1.01 1.01 1.71"]}, "Bader_charges_and_volumes_in_r²SCAN": "Be +1.62 e and 2.9 Å³; the perfect host's In +0.98 e and 21.6 Å³; the perfect host's P -0.98 e and 30.0 Å³", "elastic_dipole_eV": {"r²SCAN": [5.0, 5.0, 5.0, -1.6, -1.6, 1.6], "HSE06": [4.9, 4.9, 4.9, -1.6, -1.6, 1.6], "PBEsol": [4.7, 4.7, 4.7, -1.3, -1.3, 1.3]}, "relaxation_volume_Å3": {"r²SCAN": 11.8, "HSE06": 11.4, "PBEsol": 11.4}, "relaxation_volume_with_the_Fermi_level_at_the_conduction_band_Å3": {"r²SCAN": 39.2, "HSE06": 39.7, "PBEsol": 37.1}}, "saddle": {"charge": 2, "net_spin_μB": 0, "structure_in_r²SCAN": {"point_group_within_0.04_Å": "m", "in_words": "One Be lies between the sites, with 2 P at 2.16 Å and 1 In at 2.37 Å. One In has 1 Be at 2.37 Å, 1 P at 2.39 Å, 1 P at 2.58 Å and 2 P at 2.77 Å, and lies 0.72 Å from a site of In, which in the perfect crystal has 4 neighbours at a mean 2.56 Å. The host's other largest moves are P by 0.53 Å.", "nearest_atoms_Å": ["In -0.56 0.89 0.56", "Be 0.56 -0.89 -0.56", "P 1.15 -1.07 1.51", "P -1.51 -1.07 -1.15", "P -2.00 2.13 2.00", "P 1.19 1.63 -1.19"]}, "Bader_charges_and_volumes_in_r²SCAN": "Be +1.57 e and 3.5 Å³; In +0.82 e and 22.3 Å³", "elastic_dipole_eV": {"r²SCAN": [4.2, 4.5, 4.2, 2.4, -2.9, -2.4], "HSE06": [3.9, 4.2, 3.9, 2.5, -3.0, -2.5], "PBEsol": [3.9, 3.9, 3.9, 1.8, -2.5, -1.8]}, "relaxation_volume_Å3": {"r²SCAN": 10.1, "HSE06": 9.3, "PBEsol": 9.4}, "relaxation_volume_with_the_Fermi_level_at_the_conduction_band_Å3": {"r²SCAN": 37.5, "HSE06": 37.7, "PBEsol": 35.1}}, "hop": {"largest_moves_between_its_ends": "Be by (0.0, 2.2, -2.2) Å", "barrier_eV": {"r²SCAN": 1.06, "HSE06": 1.08, "PBEsol": 0.93}, "migration_dipole_eV": {"r²SCAN": [-0.8, -0.5, -0.8, 2.4, -2.9, -2.4], "HSE06": [-1.0, -0.7, -1.0, 2.5, -3.0, -2.5], "PBEsol": [-0.8, -0.9, -0.8, 1.8, -2.5, -1.8]}, "migration_volume_Å3": {"r²SCAN": -1.7, "HSE06": -2.1, "PBEsol": -2.0}, "slopes_of_the_barrier": {"meV_per_%_of_biaxial_strain": {"(0 0 1), (1 0 0)": {"r²SCAN": 5, "HSE06": 6, "PBEsol": 8}, "(0 1 0)": {"r²SCAN": 11, "HSE06": 12, "PBEsol": 7}}, "meV_per_%_of_strain_under_uniaxial_stress": {"[1 1 0], [0 1 -1]": {"r²SCAN": 26, "HSE06": 28, "PBEsol": 23}, "[1 -1 0], [0 1 1]": {"r²SCAN": -22, "HSE06": -22, "PBEsol": -15}, "[1 0 -1]": {"r²SCAN": -24, "HSE06": -24, "PBEsol": -22}, "[1 0 1]": {"r²SCAN": 35, "HSE06": 37, "PBEsol": 29}}}, "classical_rates_with_an_assumed_prefactor_of_1e13_per_s": {"at_400_°C": {"log10_of_hops_per_s": {"r²SCAN": 5.1, "HSE06": 4.9, "PBEsol": 6.0}, "factor_at_1_GPa_of_pressure": {"r²SCAN": 1.2, "HSE06": 1.3, "PBEsol": 1.2}, "range_of_the_methods_in_decades": 1.1}}}, "agreement_of_the_methods": "Each of the defect's volumes and slopes has 3 methods. Of the 10 that aren't close to zero, they agree on every sign, and their range is a median 14% of the largest size.", "series_in_r²SCAN": {"hydrostatic_pressure": {"volume_change_%": [-1.5, 0.0, 1.5], "pressure_GPa": [1.06, 0.0, -0.99], "lowest_form": {"mean_distance_from_Be_to_its_3_nearest_P_Å": [2.22, 2.225, 2.231]}, "saddle": {"mean_distance_from_Be_to_its_2_nearest_P_Å": [2.154, 2.159, 2.165]}, "barrier_eV": [1.046, 1.057, 1.068]}, "biaxial_strain_on_(0 0 1)_unless_another_is_named": {"strain_%": [-2.0, -1.0, 0.0, 1.0, 2.0], "stress_GPa": [-1.98, -0.96, 0.0, 0.9, 1.75], "volume_change_per_unit_strain": 0.91, "lowest_form": {"mean_distance_from_Be_to_its_3_nearest_P_Å": [2.219, 2.222, 2.225, 2.229, 2.232]}, "saddle": {"plane": ["(0 1 0)", "(0 1 0)", null, "(0 0 1)", "(0 0 1)"], "mean_distance_from_Be_to_its_2_nearest_P_Å": [2.138, 2.144, 2.159, 2.16, 2.161]}, "barrier_eV": [1.023, 1.043, 1.057, 1.059, 1.055]}, "uniaxial_stress_along_[1 1 0]_unless_another_is_named": {"strain_%": [-1.0, 0.0, 1.0], "stress_GPa": [-0.94, 0.0, 0.91], "volume_change_per_unit_strain": 0.45, "lowest_form": {"direction": ["[1 -1 0]", null, "[1 1 0]"], "mean_distance_from_Be_to_its_3_nearest_P_Å": [2.221, 2.225, 2.224]}, "saddle": {"direction": ["[1 0 1]", null, "[1 0 -1]"], "mean_distance_from_Be_to_its_2_nearest_P_Å": [2.148, 2.159, 2.16]}, "barrier_eV": [1.038, 1.057, 1.048]}}, "run_times": ["r²SCAN relaxation and search for lower states of the perfect supercell, in the DFT code (256 atoms): 167 s on 32 vCPUs (AMD EPYC).", "r²SCAN relaxation and search for lower states, in the DFT code (257 atoms): 424 s on 32 vCPUs (AMD EPYC 9755).", "r²SCAN relaxations and searches for lower states under strain of the perfect supercell, in the DFT code, 7 runs (256 atoms): 262 to 529 s each on 32 vCPUs (AMD EPYC).", "r²SCAN relaxations and searches for lower states under strain, in the DFT code (257 atoms): 2,510 s on 32 vCPUs (AMD EPYC 9755).", "r²SCAN saddle search and search for lower states, in the DFT code (257 atoms): 1,232 s on 32 vCPUs (Intel Xeon 6975P-C).", "r²SCAN saddle searches and searches for lower states under strain, in the DFT code (257 atoms): 3,251 s on 32 vCPUs (Intel Xeon Platinum 8488C).", "HSE06 relaxation and search for lower states of the perfect supercell, in the DFT code (256 atoms): 72 s on one H200.", "HSE06 relaxation and search for lower states, in the DFT code (257 atoms): 80 s on one H100.", "HSE06 saddle search and search for lower states, in the DFT code (257 atoms): 78 s on one H100.", "PBEsol relaxation and search for lower states of the perfect supercell, in the DFT code (256 atoms): 129 s on 32 vCPUs (AMD EPYC).", "PBEsol relaxation and search for lower states, in the DFT code (257 atoms): 244 s on 32 vCPUs (AMD EPYC 9755).", "PBEsol saddle search and search for lower states, in the DFT code (257 atoms): 350 s on 32 vCPUs (AMD EPYC 9755)."]}